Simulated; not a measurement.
{"material": "amorphous SiO₂/largely crystalline HfO₂ with an oxide layer of 50% P and 50% W", "family": "dipole layers between amorphous silica and largely crystalline hafnia", "design": {"dopant": "W", "codopant": "P", "share": 50}, "added_cations_1e14_per_cm2": {"P": 3.63, "W": 3.63}, "method": "Learned potentials made this structure. NEP89 quenched the two films, and PET-MAD relaxed them, and then, with every mass set to 25 u, melted the middle of the stack at 5000 K, held it at 3200 K for 4.5 ps, cooled it to 1400 K in 9 ps and then to 100 K, and relaxed it. r²SCAN at 500 eV (PAW, Γ point, dipole correction) then relaxed it for up to 12 steps, towards 0.12 eV/Å. Atoms tagged 0 stayed where the potentials put them, and those tagged 2 moved as one body. The undoped stacks' and crystalline oxides' values were calculated beforehand in the DFT code, with the same PAW files. A threshold shift is the vacuum step of a blank, which is the same stack with a layer of HfO₂, less this stack's. In trials with P alone, no chain of bonds joined the silica to the hafnia in 3 of 16 cells. The shift of such a cell is that of two separate faces with the oxide between them, and not of a bonded gate stack.", "check_against_measurements": "This method missed its check: for six elements, differences between mean shifts were 0.32 V off, where 0.25 was allowed and predicting no change gives 0.44. That supports a large change's direction, and not its size. The other quantities are unchecked. No measured shift was compared for P. No measured shift was compared for W.", "limits": "There is no silicon channel, gate metal or fixed charge, and the layer was put at the interface by hand. The potentials have no explicit long-range electrostatics. PET-MAD's energies favour large dipoles more than r²SCAN's do, so it probably exaggerates differences between layers. The slab's free faces can set its gap. The melt's height is fixed by an assumed volume for each oxide, which the added thickness mostly repeats.", "note": "This is one small glass. Its step scatters from glass to glass by 0.6 to 1.2 V, depending on the layer, so only the mean of many is a prediction. A state's shares are as the DFT code divides it among the atoms, and another division would give other shares.", "zero_of_the_shifts": "The blank only adds HfO₂ to HfO₂, which should shift nothing, yet its vacuum step lies 0.26 ± 0.05 V from that of the stack with no layer, for an unknown cause. So the zero of these shifts is unsure by about that much, and those from the blank were mostly more negative than the measured ones.", "threshold_shift_of_all_cells_V": {"mean": -0.335, "standard_error": 0.097, "cells": 124, "mean_from_the_stack_with_no_layer": -0.058}, "r2SCAN": {"vacuum_step_hafnia_less_silica_eV": -1.551, "slab_gap_eV": 2.924, "highest_filled_state_shares": {"O": 0.93, "Si": 0.0, "Hf": 0.0, "W": 0.01, "P": 0.05}, "lowest_empty_state_shares": {"O": 0.4, "Si": 0.0, "Hf": 0.04, "W": 0.55, "P": 0.01}, "threshold_shift_V": -0.452, "largest_force_left_eV_per_angstrom": 0.095, "dopants": {"P": {"effective_coordination_number": 3.89, "oxygen_bond_angstrom": 1.535, "share_of_its_oxygens_on_Si": 0.31, "share_of_its_oxygens_on_Hf": 0.31}, "W": {"effective_coordination_number": 3.98, "oxygen_bond_angstrom": 1.805, "share_of_its_oxygens_on_Si": 0.07, "share_of_its_oxygens_on_Hf": 0.27}}, "Si_O_Si_bridges": 45, "oxygens_on_one_Si": 6, "O_O_bonds": 0}, "structure_from_the_learned_potentials": {"cell_angstrom": [10.5, 10.5, 31.0], "elements": "O O Si O Si Si Si O O O O Si O O O O O O O Si O Si O Si O Si Si O O Si O Si O O O O O Si O O Si O Si Si O O Si O O O O Si Si O O O Si O Si O O O O O O O O Si O Si Si O Hf O O Hf O Hf O O Hf O Hf O O O O O Hf Hf O O Hf O O O O Hf O O Hf O O O O O O O Hf Hf O O O O Hf O Hf O Hf Hf O O Hf Hf Hf O O Hf O O Hf O Hf O O O O Hf O Hf O O O O W O O O O O P P O O P O O O O O W O W O P O O O O O O W O O", "tags": "011100011011011010010101011011011011110001000101111110110001100010011101221111111222212112211211212112111122122121222221122211212222211122112121111111111111111111111111111111", "positions_angstrom": [[1.367, 3.552, 9.118], [1.628, 3.706, 11.88], [6.716, 5.087, 9.742], [3.9, 1.815, 13.728], [2.68, 0.043, 7.323], [1.785, 3.06, 7.622], [7.221, 2.867, 6.007], [4.404, 9.932, 12.943], [8.997, 8.408, 10.689], [1.906, 1.447, 7.555], [6.746, 8.971, 11.512], [3.879, 8.498, 12.429], [5.672, 4.278, 8.71], [1.168, 5.78, 16.006], [5.052, 7.419, 12.73], [3.459, 10.0, 8.669], [6.283, 0.936, 14.189], [0.466, 3.497, 6.697], [2.461, 7.602, 8.649], [10.091, 1.012, 11.511], [6.526, 1.433, 5.606], [1.198, 7.265, 12.906], [8.234, 2.994, 7.359], [7.906, 9.612, 10.548], [9.153, 5.465, 6.629], [6.51, 7.4, 12.011], [7.289, 1.681, 15.21], [6.089, 9.77, 6.84], [8.673, 0.531, 10.807], [5.082, 0.845, 13.125], [8.081, 5.749, 8.947], [0.053, 8.808, 10.889], [0.884, 1.615, 10.687], [5.876, 3.805, 6.22], [9.55, 2.141, 12.542], [0.907, 7.525, 11.327], [6.41, 6.373, 10.726], [1.912, 2.895, 10.526], [10.291, 7.312, 7.942], [7.688, 7.738, 7.417], [4.943, 3.433, 7.53], [0.044, 9.666, 15.58], [8.811, 6.591, 7.75], [9.366, 3.856, 6.477], [3.839, 0.305, 6.175], [3.699, 8.492, 10.81], [5.399, 0.698, 6.572], [3.602, 2.839, 10.463], [10.208, 7.339, 13.555], [7.621, 6.996, 13.124], [2.483, 8.215, 13.216], [1.554, 4.232, 13.396], [8.951, 6.325, 13.776], [5.242, 8.067, 8.63], [6.45, 3.826, 10.83], [3.828, 6.231, 15.529], [3.756, 8.474, 9.201], [8.5, 3.417, 5.087], [6.584, 8.789, 8.007], [5.527, 1.554, 11.727], [1.695, 5.795, 13.213], [1.533, 9.385, 7.026], [3.312, 3.668, 7.32], [7.314, 9.8, 9.056], [8.088, 2.96, 14.601], [0.505, 9.265, 9.419], [5.182, 1.82, 7.762], [9.317, 3.348, 13.605], [8.992, 4.854, 13.037], [5.065, 3.049, 11.275], [1.046, 8.33, 8.205], [0.183, 10.043, 11.957], [8.423, 9.648, 24.378], [4.925, 0.583, 25.906], [4.209, 5.777, 18.26], [8.455, 9.377, 19.277], [8.505, 1.84, 21.342], [4.934, 5.014, 20.046], [8.462, 9.349, 22.338], [6.297, 6.522, 20.685], [10.09, 2.958, 21.783], [10.171, 5.516, 24.097], [1.419, 4.397, 24.382], [3.173, 0.26, 24.094], [3.172, 5.507, 24.088], [1.64, 1.586, 15.828], [10.173, 0.265, 24.086], [8.968, 6.069, 15.427], [1.588, 5.472, 20.598], [6.673, 6.983, 25.479], [1.421, 0.582, 25.907], [10.097, 4.606, 20.536], [4.939, 0.016, 20.537], [1.418, 3.024, 25.857], [8.49, 0.599, 15.326], [8.21, 8.655, 15.716], [4.918, 3.025, 25.86], [8.248, 5.588, 20.701], [3.171, 2.981, 23.9], [6.763, 9.546, 20.356], [6.809, 2.786, 21.796], [8.42, 5.836, 25.913], [4.876, 4.042, 22.061], [3.53, 6.367, 20.908], [1.531, 4.132, 22.243], [10.381, 7.637, 17.668], [10.172, 8.238, 23.9], [6.672, 8.237, 23.896], [6.897, 8.113, 21.841], [10.173, 6.986, 25.485], [4.922, 5.834, 25.902], [8.475, 6.769, 22.3], [10.173, 2.989, 23.899], [8.34, 4.192, 22.334], [3.173, 6.98, 25.475], [3.172, 8.233, 23.892], [10.174, 1.732, 25.48], [6.674, 0.264, 24.089], [6.673, 1.73, 25.484], [3.149, 2.758, 21.705], [2.403, 7.587, 17.515], [8.424, 0.582, 25.906], [1.422, 9.647, 24.378], [3.173, 1.73, 25.485], [10.131, 8.242, 21.741], [3.046, 4.021, 20.153], [8.422, 8.277, 25.852], [2.968, 8.06, 21.776], [4.922, 8.275, 25.85], [8.424, 3.024, 25.854], [4.922, 4.392, 24.382], [6.673, 5.512, 24.09], [8.423, 4.399, 24.384], [1.15, 1.729, 21.464], [4.932, 9.049, 22.183], [1.382, 1.695, 18.617], [1.424, 8.276, 25.851], [4.924, 9.646, 24.378], [5.283, 1.443, 21.867], [1.564, 0.15, 20.165], [1.424, 5.835, 25.908], [6.294, 6.514, 16.143], [6.667, 2.985, 23.903], [8.886, 7.591, 20.123], [2.386, 2.16, 17.223], [5.864, 0.921, 18.859], [2.831, 3.869, 14.33], [6.842, 4.1, 20.26], [3.266, 9.355, 20.25], [10.118, 3.656, 16.947], [4.239, 3.326, 14.032], [5.511, 1.992, 17.824], [5.215, 3.529, 15.1], [3.341, 1.304, 20.308], [9.185, 9.898, 16.042], [1.361, 9.64, 18.33], [1.25, 7.6, 19.781], [7.276, 8.12, 18.128], [5.272, 3.344, 18.401], [0.308, 3.616, 14.207], [2.969, 5.864, 16.922], [10.121, 9.87, 20.327], [10.323, 5.33, 17.183], [8.929, 10.225, 17.545], [1.17, 8.139, 18.302], [2.708, 3.922, 17.031], [1.031, 5.316, 18.544], [4.147, 1.454, 17.167], [1.203, 6.855, 22.07], [6.608, 1.904, 16.706], [4.648, 3.916, 12.632], [7.75, 7.104, 16.734], [8.559, 5.762, 17.907], [1.425, 9.463, 22.15]]}, "structure_after_r2SCAN": {"cell_angstrom": [10.5, 10.5, 31.0], "elements": "O O Si O Si Si Si O O O O Si O O O O O O O Si O Si O Si O Si Si O O Si O Si O O O O O Si O O Si O Si Si O O Si O O O O Si Si O O O Si O Si O O O O O O O O Si O Si Si O Hf O O Hf O Hf O O Hf O Hf O O O O O Hf Hf O O Hf O O O O Hf O O Hf O O O O O O O Hf Hf O O O O Hf O Hf O Hf Hf O O Hf Hf Hf O O Hf O O Hf O Hf O O O O Hf O Hf O O O O W O O O O O P P O O P O O O O O W O W O P O O O O O O W O O", "tags": "011100011011011010010101011011011011110001000101111110110001100010011101221111111222212112211211212112111122122121222221122211212222211122112121111111111111111111111111111111", "positions_angstrom": [[1.367, 3.552, 9.118], [1.715, 3.6, 11.857], [6.749, 5.034, 9.736], [4.007, 1.755, 13.702], [2.68, 0.043, 7.323], [1.785, 3.06, 7.622], [7.221, 2.867, 6.007], [4.469, 9.859, 12.961], [9.021, 8.361, 10.667], [1.906, 1.447, 7.555], [6.777, 8.901, 11.499], [3.924, 8.443, 12.423], [5.672, 4.278, 8.71], [1.241, 5.707, 15.93], [5.085, 7.352, 12.717], [3.459, 10.0, 8.669], [6.408, 0.868, 14.096], [0.466, 3.497, 6.697], [2.461, 7.602, 8.649], [10.144, 0.961, 11.467], [6.526, 1.433, 5.606], [1.248, 7.204, 12.862], [8.234, 2.994, 7.359], [7.926, 9.565, 10.536], [9.153, 5.465, 6.629], [6.545, 7.332, 12.008], [7.411, 1.612, 15.121], [6.089, 9.77, 6.84], [8.706, 0.476, 10.806], [5.163, 0.771, 13.081], [8.081, 5.749, 8.947], [0.073, 8.77, 10.882], [0.934, 1.543, 10.62], [5.876, 3.805, 6.22], [9.633, 2.119, 12.472], [0.942, 7.486, 11.289], [6.426, 6.283, 10.75], [1.961, 2.827, 10.482], [10.291, 7.312, 7.942], [7.688, 7.738, 7.417], [4.943, 3.433, 7.53], [0.186, 9.621, 15.511], [8.811, 6.591, 7.75], [9.366, 3.856, 6.477], [3.839, 0.305, 6.175], [3.726, 8.478, 10.808], [5.399, 0.698, 6.572], [3.649, 2.759, 10.373], [10.264, 7.292, 13.514], [7.67, 6.932, 13.11], [2.527, 8.149, 13.195], [1.638, 4.164, 13.354], [9.019, 6.27, 13.728], [5.242, 8.067, 8.63], [6.525, 3.712, 10.759], [3.928, 6.12, 15.474], [3.756, 8.474, 9.201], [8.5, 3.417, 5.087], [6.584, 8.789, 8.007], [5.554, 1.447, 11.651], [1.74, 5.726, 13.133], [1.533, 9.385, 7.026], [3.312, 3.668, 7.32], [7.314, 9.8, 9.056], [8.188, 2.912, 14.539], [0.505, 9.265, 9.419], [5.182, 1.82, 7.762], [9.414, 3.306, 13.552], [9.099, 4.811, 12.979], [5.12, 2.948, 11.187], [1.046, 8.33, 8.205], [0.218, 9.998, 11.951], [8.577, 9.6, 24.3], [5.079, 0.535, 25.828], [4.29, 5.714, 18.195], [8.609, 9.357, 19.204], [8.657, 1.813, 21.25], [5.075, 4.983, 19.982], [8.616, 9.309, 22.261], [6.447, 6.485, 20.609], [10.235, 2.924, 21.701], [10.324, 5.468, 24.019], [1.572, 4.348, 24.304], [3.327, 0.212, 24.016], [3.325, 5.459, 24.01], [1.773, 1.5, 15.751], [10.327, 0.217, 24.008], [9.038, 6.014, 15.374], [1.736, 5.432, 20.519], [6.827, 6.935, 25.401], [1.575, 0.534, 25.829], [10.242, 4.574, 20.451], [5.088, -0.027, 20.463], [1.572, 2.976, 25.779], [8.63, 0.548, 15.226], [8.344, 8.624, 15.644], [5.072, 2.977, 25.782], [8.393, 5.55, 20.616], [3.324, 2.933, 23.822], [6.917, 9.51, 20.288], [6.965, 2.751, 21.712], [8.574, 5.787, 25.835], [5.025, 4.003, 21.976], [3.685, 6.328, 20.843], [1.672, 4.091, 22.166], [10.495, 7.587, 17.609], [10.325, 8.19, 23.822], [6.826, 8.188, 23.818], [7.054, 8.075, 21.761], [10.326, 6.938, 25.407], [5.076, 5.786, 25.824], [8.632, 6.723, 22.223], [10.327, 2.941, 23.821], [8.485, 4.156, 22.25], [3.327, 6.932, 25.397], [3.326, 8.185, 23.814], [10.327, 1.684, 25.402], [6.828, 0.216, 24.011], [6.827, 1.682, 25.406], [3.285, 2.722, 21.63], [2.506, 7.539, 17.389], [8.577, 0.534, 25.828], [1.576, 9.599, 24.3], [3.326, 1.682, 25.407], [10.276, 8.196, 21.673], [3.191, 3.977, 20.083], [8.575, 8.229, 25.774], [3.122, 8.022, 21.699], [5.075, 8.227, 25.772], [8.578, 2.976, 25.776], [5.075, 4.344, 24.304], [6.827, 5.463, 24.012], [8.576, 4.351, 24.306], [1.288, 1.693, 21.381], [5.084, 9.007, 22.102], [1.522, 1.639, 18.542], [1.578, 8.228, 25.773], [5.077, 9.598, 24.3], [5.461, 1.396, 21.78], [1.71, 0.103, 20.094], [1.578, 5.786, 25.83], [6.373, 6.55, 16.092], [6.821, 2.937, 23.825], [9.002, 7.573, 20.062], [2.531, 2.07, 17.14], [6.01, 0.87, 18.782], [2.936, 3.823, 14.262], [6.986, 4.061, 20.169], [3.413, 9.313, 20.172], [10.181, 3.62, 16.92], [4.341, 3.274, 13.955], [5.64, 1.92, 17.73], [5.345, 3.504, 14.989], [3.487, 1.258, 20.257], [9.326, 9.86, 15.961], [1.49, 9.588, 18.256], [1.403, 7.539, 19.687], [7.415, 8.108, 18.052], [5.395, 3.277, 18.289], [0.399, 3.547, 14.177], [3.05, 5.782, 16.861], [10.274, 9.823, 20.253], [10.427, 5.29, 17.149], [9.064, 10.196, 17.458], [1.304, 8.089, 18.215], [2.828, 3.836, 16.942], [1.195, 5.262, 18.461], [4.288, 1.352, 17.08], [1.357, 6.814, 21.987], [6.732, 1.827, 16.613], [4.708, 3.827, 12.531], [7.86, 7.083, 16.661], [8.665, 5.733, 17.848], [1.576, 9.421, 22.072]]}, "run_times": ["melt and quench of 2 cells with the learned potential PET-MAD, 64 runs (174 atoms): 2,220 to 6,675 s each on 4 vCPUs (AMD EPYC, Intel Xeon).", "r²SCAN relaxation, 128 runs (174 atoms): 137 to 687 s each on 16 vCPUs (AMD EPYC, Intel Xeon).", "HSE06 single point, 4 runs (174 atoms): 412 to 804 s each on 16 vCPUs (AMD EPYC, Intel Xeon)."]}